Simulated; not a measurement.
{"formula": "BaCrF6", "space_group": "C2/m", "property": "magnetic ordering temperature, exchange couplings and magnons", "method": {"name": "r²SCAN+U (U = 1 eV on Cr) fit to collinear orders' energies, with a classical Monte Carlo", "program": "The DFT code and UppASD 6.0.2", "known_error": "On oxides and fluorides with a U it was mostly too low, and came within a quarter of the measured ordering temperature for 7 of 9 in our first test but only 1 of 11 in a second, where it gave 0.1 to 2 times the measured one, and it was far too high for a ferromagnetic iodide."}, "notes": ["These values belong to the calculated collinear order, which may well not be the real one, and another order would have others.", "The couplings are from the energies of collinear orders, with the relaxed crystal held. 20 runs were made, in cells of up to 32 atoms. The k-meshes have 24 to 48 points.", "The Curie–Weiss temperature is much rougher than an ordering temperature, and can have the wrong sign where couplings compete.", "A coupling's neighbours are the number of such pairs that an atom of its first site has, on average.", "With the same couplings, quantum spins S would have mean-field and Curie–Weiss temperatures (S + 1)/S times as large as these classical ones.", "With a U the couplings and magnons may still be too strong. Classical spins order too low, which can hide that in the temperature.", "The remaining notes are on the crystal's structure and ground state.", "In our tests on five chlorides and bromides, the gap in r²SCAN with a U was up to 1.5 eV too narrow. We have tested no fluoride, whose gap may be several eV too narrow.", "r²SCAN+U can choose the wrong magnetic order, or give one to a crystal that really has none.", "With a U, an order of the d orbitals can distort a crystal far more than it really does."], "caution": "The crystal's structure or ground state is in some doubt; see the notes after the results.", "structure": {"cell": {"a": 6.433, "b": 7.429, "c": 4.774, "beta": 102.79}, "sites": [["Ba", "2a", 0, 0, 0], ["Cr", "2d", 0, 0.5, 0.5], ["F", "4i", 0.2289, 0, 0.577], ["F", "8j", 0.0949, 0.3299, 0.7697]], "relaxed_in": "r²SCAN+U (U = 1 eV on Cr)", "starting_structure": "a measured one from the Crystallography Open Database"}, "values": {"curie_temperature_K": 4.0, "mean_field_temperature_K": 5.5, "curie_weiss_temperature_K": 5.5, "model_keeps_the_order": true, "magnon_bandwidth_meV": 2.7, "spin_wave_stiffness_meV_Å2": 5.6, "exchange_stiffness_pJ_per_m": 0.04, "mean_spins_with_what_they_induce_μB": {"Cr": 2.0}, "chief_couplings": [{"pair": "Cr–Cr", "distance_Å": 4.77, "neighbours": 2, "J_meV": 0.28}, {"pair": "Cr–Cr", "distance_Å": 4.91, "neighbours": 4, "J_meV": 0.2}, {"pair": "Cr–Cr", "distance_Å": 6.34, "neighbours": 4, "J_meV": 0.02}, {"pair": "Cr–Cr", "distance_Å": 6.43, "neighbours": 2, "J_meV": 0.01}, {"pair": "Cr–Cr", "distance_Å": 7.11, "neighbours": 2, "J_meV": -0.01}, {"pair": "Cr–Cr", "distance_Å": 7.33, "neighbours": 4, "J_meV": 0.0}, {"pair": "Cr–Cr", "distance_Å": 7.43, "neighbours": 2, "J_meV": 0.0}]}, "ground_state": {"method": "r²SCAN+U", "program": "dft", "energy_above_hull_meV_per_atom": 0, "magnetic_order": "ferromagnetic", "kind_of_order_is_decided_in_this_method": false}, "notes_on_the_results": {"notes": ["They are fitted to E = −Σ J e·e over pairs of unit vectors, so a positive J favours parallel spins. There are 7 couplings, out to 7.4 Å, which take in those of longer bonds. The fit misses the energies by 0.00 meV per spin, where those energies span 1.4 meV per spin.", "All of one atom's couplings add up to: Cr +1.43 meV.", "In the model this order is stable against every small turn, so no spiral, canting or other order lies lower.", "The magnons are from linear spin-wave theory without anisotropy. Their stiffness is the geometric mean of three principal values that run from 4.0 to 7.5 meV Å².", "The remaining notes are on the crystal's structure and ground state.", "The crystal's relaxation began in space group R-3m with 8 atoms in the primitive cell, and didn't keep that symmetry.", "Learned potentials relaxed some other structures of this formula and put them higher, and DFT didn't calculate them, so one may still be lower.", "The magnetic order is undecided, since the lowest states are too close to rank with confidence.", "The gap depends on the order: in r²SCAN+U and on the same k-points, another state, with opposed spins and no net moment, has a gap that is 0.10 eV wider."]}, "run_times": {"this_property": ["r²SCAN+U single point, 8 runs (16 atoms, spin-polarised): from 28 s (45 k-points) to 56 s (40 k-points) on 4 vCPUs (Intel Xeon), summing to 5.2 min.", "r²SCAN+U single point, 12 runs (spin-polarised): from 12 s to 69 s (both of those: 32 atoms, 24 k-points) on 16 vCPUs, summing to 6.0 min.", "UppASD, classical Heisenberg Monte Carlo temperature scan with the model's ground state and spin waves (1 spin and 10 couplings per cell, supercells of some thousands of spins): 24 s on 16 vCPUs (AMD EPYC).", "Together these used 2.0 vCPU-hours."]}}